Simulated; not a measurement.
{"formula": "YMnSi2", "space_group": "P2_1/m", "property": "relaxed structure and formation energy", "method": {"name": "r²SCAN", "program": "dft", "known_error": "On magnetic metals in our tests, it missed measured formation enthalpies by 0.08 eV per atom and volumes by 2% on average. Its competing phases and elements may have used any of our builds. Put on one zero, their energies agreed within 0.13 meV per atom in nine of ten, but about one magnetic run in fifty ended in another state."}, "notes": ["A learned potential took the relaxation's first steps, and DFT finished it. No distortion of lower symmetry was looked for, except any that an order of spins or orbitals brings, so the crystal may be unstable against one.", "The hull is built from a list of measured and predicted phases of these elements, in the same method. Most of those were relaxed by a learned potential and then loosely by DFT, which in a few left the potential's cell as it was.", "In our tests the cohesive energies of 22 transition metals missed by 0.4 eV per atom on average, and a compound carries its elements' errors in proportion.", "The states at the Fermi level are averaged over about 0.1 eV.", "A label such as Si1 counts that element's sites, in the structure's order.", "The formation energy is relative to hcp Y (ferromagnetic in r²SCAN, unlike the real metal; the moments lower that metal by about 40 meV per Y atom), antiferromagnetic δ-Mn (lower in r²SCAN than its usual form) and diamond Si.", "r²SCAN can give a metal moments that are too large, or that the real one lacks, and can choose the wrong order."], "values": {"formation_energy_eV_per_atom": -0.638, "energy_above_hull_meV_per_atom": 7, "cohesive_energy_eV_per_atom": 4.81, "band_gap_eV": 0.0, "states_at_fermi_level_per_eV_per_atom": 0.4, "unenhanced_sommerfeld_coefficient_mJ_per_K2_per_mol_of_atoms": 0.95, "density_g_per_cm3": 4.77, "volume_Å3_per_atom": 17.41, "magnetic_order": "antiferromagnetic", "kind_of_order_is_decided_in_this_method": true, "net_moment_μB_per_formula_unit": 0.0, "dimensions_of_bonding": 3, "is_polar": false, "nearest_neighbours_Å": {"Mn–Si": 2.3, "Si–Si": 2.38, "Y–Si": 2.94}, "neighbours": {"Y": "9 Si at 2.94 to 3.28 Å, 5 Mn (2 at 3.32, 2 at 3.35 and 1 at 3.56 Å) and 4 Y (2 at 3.71 and 2 at 3.79 Å)", "Mn": "5 Si (1 at 2.30, 1 at 2.39 and 3 at 2.42 Å), 2 Mn at 2.94 Å and 4 Y (2 at 3.32 and 2 at 3.35 Å)", "Si1": "2 Si at 2.40 Å, 1 Mn at 2.42 Å and 6 Y at 3.05 to 3.28 Å", "Si2": "4 Mn (1 at 2.30, 1 at 2.39 and 2 at 2.42 Å), 2 Si at 2.38 Å and 3 Y (2 at 2.94 and 1 at 3.05 Å)"}, "lowest_mixture_of_other_formulas": [{"formula": "Y2Mn3Si5", "space_group": "P4/mnc", "share_of_atoms": 0.357, "formation_energy_eV_per_atom": -0.582, "structure_is_from": "the Materials Project"}, {"formula": "YMn2Si2", "space_group": "I4/mmm", "share_of_atoms": 0.357, "formation_energy_eV_per_atom": -0.631, "structure_is_from": "the Materials Project"}, {"formula": "Y3Si5", "space_group": "P-62c", "share_of_atoms": 0.286, "formation_energy_eV_per_atom": -0.725, "structure_is_from": "our own calculations"}], "energy_above_that_mixture_meV_per_atom": 2}, "structure": {"cell": {"a": 4.491, "b": 3.792, "c": 8.274, "beta": 98.83}, "sites": [["Y", "2e", 0.0598, 0.25, 0.1947], ["Mn", "2e", 0.3913, 0.25, 0.6136], ["Si", "2e", 0.4653, 0.25, 0.9099], ["Si", "2e", 0.8575, 0.25, 0.5303]], "relaxed_in": "r²SCAN", "before_relaxation": {"source": "a calculated one from the Alexandria database", "space_group": "P2_1/m", "cell": {"a": 4.433, "b": 3.78, "c": 8.181, "beta": 100.03}, "sites": [["Y", "2e", 0.0692, 0.25, 0.1996], ["Mn", "2e", 0.3871, 0.25, 0.6133], ["Si", "2e", 0.4661, 0.25, 0.9056], ["Si", "2e", 0.8451, 0.25, 0.5228]]}}, "notes_on_the_results": {"notes": ["The crystal lies 7 meV per atom above another structure of this formula, one built by analogy with a form of SmMnSi₂, in space group Cmcm. That structure has a formation energy of −0.645 eV per atom and 16.8 Å³ per atom, and is listed with 8 atoms in its primitive cell. On its own mesh of k-points, that structure's gap is zero in r²SCAN."]}, "run_times": {"relaxation_and_ground_state": ["The learned potential PET-OMat, first guess at the structure, which DFT may not use (8 atoms): 10 s on 4 vCPUs (Intel Xeon).", "r²SCAN single point, 2 runs (8 atoms): 10 s (60 k-points, spin-polarised) and 25 s (336 k-points, light settings) on 4 vCPUs (Intel Xeon).", "r²SCAN single point, 16 runs (spin-polarised): from 5 s (8 atoms, 360 k-points, light settings) to 30 s (16 atoms, 192 k-points, light settings) on 16 vCPUs, summing to 3.6 min.", "r²SCAN relaxation, 4 runs (spin-polarised): from 16 s (16 atoms, 144 k-points, 6 steps) to 33 s (16 atoms, 150 k-points, 7 steps) on 16 vCPUs, summing to 1.7 min.", "r²SCAN single point with band energies (16 atoms, 336 k-points, bands at 242 k-points, spin-polarised): 56 s on 16 vCPUs (AMD EPYC).", "Together these used 1.7 vCPU-hours."]}}